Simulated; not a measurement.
{"formula": "HgMnBr4", "space_group": "R-3m", "property": "relaxed structure and formation energy", "method": {"name": "r²SCAN+U+rVV10 (U = 1.7 eV on Mn)", "program": "dft", "known_error": "On oxides and halides with a U in our tests, it missed measured formation enthalpies by 0.03 eV per atom and volumes by 2% on average. Its competing phases and elements may have used any of our builds. Put on one zero, their energies agreed within 0.13 meV per atom in nine of ten, but about one magnetic run in fifty ended in another state."}, "notes": ["A learned potential took the relaxation's first steps, and DFT finished it. No distortion of lower symmetry was looked for, except any that an order of spins or orbitals brings, so the crystal may be unstable against one.", "The values with spin–orbit coupling rest on a further run, with no atom moved and the spins started along c. All the others leave it out.", "The hull is built from a list of measured and predicted phases of these elements, in the same method. Most of those were relaxed by a learned potential and then loosely by DFT, which in a few left the potential's cell as it was.", "The energies of the metals with a U, and of O₂, F₂ and Cl₂, each have a shift that is fitted to measured formation enthalpies.", "A label such as Br1 counts that element's sites, in the structure's order.", "Through its 6 Br, Hg shares edges with 6 Hg. Through its 6 Br, Mn shares edges with 6 Mn.", "The formation energy is relative to solid Hg, Mn's fitted energy and solid Br₂.", "Our list of phases has no other structure of this formula, so none was compared.", "In our tests on five chlorides and bromides, the gap in r²SCAN with a U was up to 1.5 eV too narrow.", "With spin–orbit coupling a gap in r²SCAN+U+rVV10 is usually too narrow, so it needn't be nearer the real one than the gap without.", "r²SCAN+U+rVV10 can choose the wrong magnetic order, or give one to a crystal that really has none."], "caution": "Some of these results are doubtful; see the notes after them.", "values": {"formation_energy_eV_per_atom": -0.886, "energy_above_hull_meV_per_atom": 15, "band_gap_eV": 2.4, "gap_is_direct": true, "least_direct_gap_eV": 2.4, "density_g_per_cm3": 5.65, "volume_Å3_per_atom": 28.2, "magnetic_order": "ferromagnetic", "kind_of_order_is_decided_in_this_method": false, "net_moment_μB_per_formula_unit": 5.0, "formation_energy_with_spin_orbit_eV_per_atom": -0.879, "band_gap_with_spin_orbit_eV": 2.29, "dimensions_of_bonding": 2, "is_polar": false, "nearest_neighbours_Å": {"Mn–Br": 2.72, "Hg–Br": 2.81}, "neighbours": {"Hg": "6 Br at 2.81 Å [HgBr₆ octahedron]", "Mn": "6 Br at 2.72 Å [MnBr₆ octahedron, angles 87 to 93°]", "Br1": "3 Mn at 2.72 Å", "Br2": "3 Hg at 2.81 Å"}, "shortest_distances_of_other_pairs_Å": {"Hg–Hg": 3.94, "Mn–Mn": 3.94}, "lowest_mixture_of_other_formulas": [{"formula": "HgBr2", "space_group": "Cmc2_1", "share_of_atoms": 0.5, "formation_energy_eV_per_atom": -0.542, "structure_is_from": "the Materials Project"}, {"formula": "MnBr2", "space_group": "P-3m1", "share_of_atoms": 0.5, "formation_energy_eV_per_atom": -1.259, "structure_is_from": "the Materials Project"}], "energy_above_that_mixture_meV_per_atom": 15}, "structure": {"cell": {"a": 3.942, "c": 37.706}, "sites": [["Hg", "3a", 0, 0, 0], ["Mn", "3b", 0, 0, 0.5], ["Br", "6c", 0, 0, 0.206], ["Br", "6c", 0, 0, 0.3769]], "relaxed_in": "r²SCAN+U+rVV10 (U = 1.7 eV on Mn)", "before_relaxation": {"source": "a calculated one, made by putting other elements into a structure from the Materials Project or the Crystallography Open Database and relaxing it with the learned potential PET-OMat", "space_group": "R-3m", "cell": {"a": 4.009, "c": 42.735}, "sites": [["Hg", "3a", 0, 0, 0], ["Mn", "3b", 0, 0, 0.5], ["Br", "6c", 0, 0, 0.2007], ["Br", "6c", 0, 0, 0.3721]]}}, "notes_on_the_results": {"notes": ["The strongest bonds, judged by their lengths, form layers, and the shortest contact between those is Br–Br at 3.89 Å.", "The magnetic order is undecided, since the lowest states are too close to rank with confidence.", "Occupations of the d shells' natural orbitals, out of 1 for each spin, with U = 1.7 eV on Mn: Mn, majority 1.00 × 5 and minority 0.10 × 2, 0.02 × 3.", "The band gap is direct, at Γ. Both edges of the gap belong to the majority spin."]}, "run_times": {"relaxation_and_ground_state": ["r²SCAN+U+rVV10 single point, 13 runs (spin-polarised): from 4 s (6 atoms, 64 k-points) to 40 s (24 atoms, 32 k-points, light settings) on 4 vCPUs, summing to 3.3 min.", "r²SCAN+U+rVV10 single point, 2 runs (24 atoms, spin-polarised, light settings): 12 s (49 k-points) and 24 s (64 k-points) on 16 vCPUs (Intel Xeon).", "r²SCAN+U+rVV10 relaxation, 5 runs (spin-polarised): from 10 s (6 atoms, 64 k-points, 2 steps) to 43 s (6 atoms, 256 k-points, 2 steps) on 4 vCPUs, summing to 1.8 min.", "r²SCAN+U+rVV10 single point with band energies, 3 runs (6 atoms, spin-polarised): from 5 s (49 k-points, bands at 8 k-points) to 32 s (338 k-points, bands at 48 k-points) on 4 vCPUs, summing to 52 s.", "r²SCAN+U+rVV10+SOC single point with band energies (6 atoms, 49 k-points, bands at 8 k-points): 16 s on 4 vCPUs (AMD EPYC).", "r²SCAN+U+rVV10+SOC single point with band energies (6 atoms, 49 k-points, with a search for the band edges over many further k-points): 7 s on 16 vCPUs (AMD EPYC).", "Together these used 36 vCPU-minutes."]}}